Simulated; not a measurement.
{"formula": "CuSnIrS4", "space_group": "Imma", "property": "Seebeck coefficient against doping and temperature", "of": {"carriers": "holes"}, "method": {"name": "Boltzmann equation at a constant relaxation time, on r²SCAN's bands with spin–orbit coupling", "program": "The DFT code and BoltzTraP2 26.3.1", "known_error": "In our tests on 18 doped crystals with gaps under 1 eV in r²SCAN, it missed 76 measured coefficients by 24 μV/K in the median, and nine in ten by under 100."}, "notes": ["BoltzTraP2 interpolated the bands from 162 k-points that symmetry leaves distinct, and misses further points near the edges by about 2 meV.", "Each mass is that of one parabolic band with as many holes and the same conductivity or Seebeck coefficient. Those are of the holes alone, and count the undoped crystal's own among them.", "The values without an axis are for grains of all orientations side by side.", "While one sign of carrier conducts, the coefficient depends on how the relaxation time changes with energy, and not on its length. The second set of values has scattering in proportion to the density of states, which in doped crystals missed measurements by more, nearly always falling short, and sometimes had the wrong sign.", "The highest power factor is sought among the dopings of 10¹⁷ to 10²¹ per cm³ that give the coefficient the carriers' own sign, and leave the Fermi level within 0.5 eV of the gap.", "Doping only moves the Fermi level in the static crystal's bands, which is crude at 10²¹ per cm³. Phonon drag and polarons are left out, and whether the crystal can be so doped or so heated isn't calculated.", "The remaining notes are on the crystal's structure and ground state.", "r²SCAN puts Cu's and Ag's filled d levels too high, so such a compound's gap is typically 0.6 to 1.1 eV too narrow, and can close."], "caution": "Some of these results are doubtful; see the notes after them.", "structure": {"cell": {"a": 7.199, "b": 7.225, "c": 10.12}, "sites": [["Cu", "4e", 0, 0.25, 0.6223], ["Sn", "4c", 0.25, 0.25, 0.25], ["Ir", "4a", 0, 0, 0], ["S", "8h", 0, 0.0011, 0.7647], ["S", "8i", 0.2207, 0.25, 0.0003]], "relaxed_in": "r²SCAN", "starting_structure": "a calculated one from the Alexandria database"}, "values": {"net_doping_per_cm3": [1e+18, 1e+19, 1e+20, 1e+21], "seebeck_coefficient_microvolt_per_K": {"300 K": [586, 388, 199, 54], "600 K": [674, 477, 281, 106], "900 K": [231, 523, 336, 151]}, "seebeck_coefficient_with_scattering_by_density_of_states_microvolt_per_K": {"300 K": [524, 328, 148, -8], "600 K": [611, 417, 222, 38], "900 K": [-401, 398, 274, 83]}, "seebeck_coefficient_by_axis_microvolt_per_K": {"a": {"300 K": [582, 384, 198, 88], "600 K": [708, 513, 320, 168], "900 K": [-221, 556, 400, 222]}, "b": {"300 K": [589, 392, 201, 48], "600 K": [670, 472, 275, 94], "900 K": [471, 517, 323, 133]}, "c": {"300 K": [565, 368, 187, 76], "600 K": [687, 490, 298, 139], "900 K": [-115, 538, 370, 192]}}, "conductivity_over_relaxation_time_1e18_per_ohm_m_s": {"300 K": [0.031, 0.31, 3.0, 20], "600 K": [0.022, 0.22, 2.1, 15], "900 K": [0.025, 0.14, 1.4, 11]}, "conductivity_over_relaxation_time_by_axis_1e18_per_ohm_m_s": {"a": {"300 K": [0.0061, 0.061, 0.57, 4.3], "600 K": [0.0047, 0.047, 0.46, 3.9], "900 K": [0.013, 0.04, 0.38, 3.5]}, "b": {"300 K": [0.077, 0.77, 7.5, 50], "600 K": [0.054, 0.54, 5.2, 35], "900 K": [0.047, 0.34, 3.2, 24]}, "c": {"300 K": [0.011, 0.11, 0.95, 6.7], "600 K": [0.0073, 0.073, 0.7, 5.4], "900 K": [0.015, 0.054, 0.52, 4.4]}}, "undoped_seebeck_coefficient_microvolt_per_K": {"600 K": -311, "900 K": -323}, "undoped_seebeck_coefficient_with_scattering_by_density_of_states_microvolt_per_K": {"600 K": -754, "900 K": -520}, "undoped_seebeck_coefficient_by_axis_microvolt_per_K": {"a": {"600 K": -740, "900 K": -542}, "b": {"600 K": 171, "900 K": -34}, "c": {"600 K": -663, "900 K": -506}}, "undoped_conductivity_over_relaxation_time_1e18_per_ohm_m_s": {"600 K": 0.00072, "900 K": 0.028}, "undoped_conductivity_over_relaxation_time_by_axis_1e18_per_ohm_m_s": {"a": {"600 K": 0.00059, "900 K": 0.025}, "b": {"600 K": 0.00097, "900 K": 0.035}, "c": {"600 K": 0.00061, "900 K": 0.025}}, "undoped_carriers_of_each_sign_per_cm3": {"600 K": 9800000000000000.0, "900 K": 4.5e+17}, "fermi_level_below_the_valence_band_top_eV": {"300 K": [-0.11, -0.05, 0.02, 0.14], "600 K": [-0.29, -0.17, -0.05, 0.1], "900 K": [-0.49, -0.33, -0.14, 0.05]}, "conductivity_mass_in_electron_masses": {"300 K": [0.9, 0.9, 0.94, 1.4], "600 K": [1.3, 1.3, 1.3, 1.9], "900 K": [2.0, 2.0, 2.0, 2.6]}, "seebeck_mass_in_electron_masses": {"300 K": [2.0, 2.0, 2.1, 1.8], "600 K": [2.0, 2.0, 2.0, 1.9], "900 K": [2.1, 2.1, 2.1, 2.0]}, "highest_power_factor_over_relaxation_time_1e10_W_per_m_K2_s": {"300 K": 13, "600 K": 22, "900 K": 26}, "doping_at_that_power_factor_per_cm3": {"300 K": 2e+20, "600 K": 4e+20, "900 K": 6e+20}, "seebeck_coefficient_at_that_power_factor_microvolt_per_K": {"300 K": 159, "600 K": 179, "900 K": 185}, "gap_of_these_bands_eV": 0.94}, "ground_state": {"method": "r²SCAN", "program": "dft", "energy_above_hull_meV_per_atom": 0, "magnetic_order": "none"}, "notes_on_the_results": {"notes": ["The undoped crystal's own electrons and holes change the coefficient by 10 μV/K or more up to 10¹⁹ per cm³ at 900 K, and the second set's often at heavier doping and lower temperature too. Those values hang on the gap, and on giving electrons and holes the same relaxation time. r²SCAN usually makes a gap too narrow. HSE06 gives these bands a gap of 1.54 eV.", "The bands have a gap of 0.94 eV, against a gap of 0.92 eV without spin–orbit coupling.", "Within 0.3 eV of their top, the valence bands have maxima at a point near k = (0, 0, 0.28) (2 valleys), at a point near k = (0, 0.31, 0) (2 valleys, 0.15 eV lower) and at a point near k = (0, 0.11, 0) (2 valleys, 0.18 eV lower). Here k is in the reciprocal axes of the conventional cell. Valleys with a barrier of under 15 meV between them count as one.", "The undoped values hang on the gap, and the coefficient above all on the assumption that electrons and holes have the same relaxation time. At 600 K they hold only for a perfect crystal, since a real one's defects can outnumber so few carriers. At 300 K the gap is too wide for the sums to give them."]}, "run_times": {"this_property": ["r²SCAN+SOC single point with band energies, 3 runs (14 atoms, 4×4×4 k-mesh): from 20 s (bands at 30 k-points) to 36 s (bands at 89 k-points) on 16 vCPUs (AMD EPYC), summing to 87 s.", "BoltzTraP2, band interpolation and Boltzmann transport (14 atoms, 12 bands, 162 irreducible k-points): 8 s on 4 vCPUs (Intel Xeon).", "BoltzTraP2, band interpolation and search for valleys (14 atoms, 12 bands, 162 irreducible k-points): 3 s on 4 vCPUs (Intel Xeon).", "Together these used 24 vCPU-minutes."]}}